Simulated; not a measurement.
{"formula": "YFe6Ga6", "space_group": "Immm", "property": "surface energy and work function", "of": {"face": "(1 0 1)", "terminations": ["half a plane of Ga, with Ga at 0.15 Å and 4 Fe at 0.82 Å beneath it as cut", "half a plane of Ga, with YFe2Ga2 at 1.35 Å beneath it as cut"]}, "method": {"name": "r²SCAN on a slab", "program": "dft", "known_error": "In our r²SCAN tests on four faces of Fe and Ni, work functions were 0.25 to 1.0 eV too low, and Fe's mean surface energy matched measurement; other magnets' are untested."}, "notes": ["The slab was started in the crystal's magnetic order, and no other was tried at the face.", "The surface stress is rough: in our test on one face of a metal, it went from 0.8 to 1.9 N/m with the mesh and the thickness.", "The moments are sizes, for each element's outermost atoms, however deep those lie. Each is within a sphere whose radius is about 0.4 of its atom's shortest bond, so a change in that bond at the face changes the value by that alone.", "The cut leaves half of one plane on each side, and a face that ends in a whole plane can have very different values.", "The cut breaks 21.1 Fe–Ga (2.53 to 2.63 Å), 17.6 Ga–Ga (2.85 to 3.25 Å), 9.4 Fe–Fe (2.49 to 2.50 Å), 9.4 Y–Fe (3.25 to 3.29 Å) and 7.0 Y–Ga (2.98 to 2.99 Å) bonds per nm², for the two new faces together.", "The slab's two sides differ, so its energy and stress are their means, and any pair of numbers is in the order of the terminations.", "The slab is bare and stoichiometric. A learned potential (PET-OMat) chose its cut and starting positions, from which r²SCAN relaxed it, with its middle held. A reconstruction may have been missed, and no other thickness was tried.", "The remaining notes are on the crystal's structure and ground state.", "r²SCAN can give a metal moments that are too large, or that the real one lacks, and can choose the wrong order."], "values": {"mean_surface_energy_J_per_m2": 1.71, "work_function_eV": [4.35, 3.97], "mean_tensile_surface_stress_averaged_over_directions_N_per_m": 0.4, "outer_atoms_move_out_from_slab_middle_A": [{"Ga": -0.08}, {"Ga": -0.3}], "moment_within_spheres_of_topmost_atoms_μB": [{"Fe": 2.75}, {"Fe": 2.73}], "their_moment_within_spheres_in_the_crystal_μB": [{"Fe": 2.45}, {"Fe": 2.42}]}, "structure": {"cell": {"a": 5.009, "b": 8.553, "c": 8.627}, "sites": [["Y", "2a", 0, 0, 0], ["Fe", "4h", 0, 0.2579, 0.5], ["Fe", "8k", 0.25, 0.25, 0.25], ["Ga", "4g", 0, 0.3338, 0], ["Ga", "4i", 0, 0, 0.3459], ["Ga", "4j", 0.5, 0, 0.1884]], "relaxed_in": "r²SCAN", "starting_structure": "a calculated one from the Materials Project", "slab": {"atoms": 78, "thickness_A": 13.0, "surface_cell": {"a": 6.57, "b": 13.14, "gamma": 81.2}}}, "ground_state": {"method": "r²SCAN", "program": "dft", "energy_above_hull_meV_per_atom": 0, "magnetic_order": "ferromagnetic"}, "notes_on_the_results": {"notes": ["Another cut of this face gives 1.65 J/m², as the mean of its two sides."]}, "run_times": {"this_property": ["The learned potential PET-OMat, first guess at the structure, which DFT may not use (13 atoms): 8 s on 4 vCPUs (Intel Xeon).", "The learned potential PET-OMat, screening and relaxations of candidate slabs, 3 runs (at most 96 atoms): from 61 s (1 face) to 2.5 min (12 faces) on 16 vCPUs, summing to 4.6 min.", "r²SCAN relaxation in a fixed cell, 5 runs (spin-polarised, cell with vacuum): from 2.0 min (26 atoms, 64 k-points, 4 steps) to 9.2 min (78 atoms, 18 k-points, 5 steps) on 16 vCPUs (AMD EPYC), summing to 19 min.", "r²SCAN single point, 10 runs (spin-polarised): from 46 s (13 atoms, 11×11×11 k-mesh) to 13 min (78 atoms, 45 k-points, cell with vacuum) on 16 vCPUs (AMD EPYC), summing to 34 min.", "Together these used 15 vCPU-hours.", "These runs were for 5 cuts of its faces together."]}}